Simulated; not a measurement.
{"formula": "Ag4TeSe5", "space_group": "I4/m", "property": "band gap", "method": {"name": "HSE06, without phonons or spin–orbit coupling, but for the values that name the coupling", "program": "dft", "known_error": "In our tests HSE06 closed several narrow gaps, of up to 0.3 eV, and an optical one of 0.75 eV. A zero can also be false where the real crystal has a lower symmetry."}, "notes": ["The calculation keeps the crystal's symmetry, so it could miss a gap that needs orbitals or charges to order, or atoms to pair."], "structure": {"cell": {"a": 8.873, "c": 5.557}, "sites": [["Ag", "8h", 0.2032, 0.3952, 0], ["Te", "2a", 0, 0, 0], ["Se", "2b", 0, 0, 0.5], ["Se", "8h", 0.0897, 0.699, 0]], "relaxed_in": "r²SCAN", "starting_structure": "a calculated one from the Alexandria database"}, "values": {"band_gap_eV": 0.0, "band_gap_with_spin_orbit_eV": 0.0}, "ground_state": {"method": "r²SCAN", "program": "dft", "energy_above_hull_meV_per_atom": 17, "band_gap_eV": 0.0, "band_gap_with_spin_orbit_eV": 0.0, "magnetic_order": "none"}, "notes_on_the_results": {"notes": ["When HSE06 is made self-consistent with spin–orbit coupling, there is still no gap."]}, "run_times": {"this_property": ["HSE06 single point with band energies (10 atoms, 81 k-points, bands at 8 k-points): 99 s on 16 vCPUs (AMD EPYC).", "HSE06 single point (10 atoms, 81 k-points): 56 s on 16 vCPUs (AMD EPYC).", "r²SCAN+SOC single point with band energies (10 atoms, 160 k-points, with a search for the band edges): 3.7 min on 16 vCPUs (AMD EPYC).", "HSE06+SOC single point with band energies (10 atoms, 81 k-points, bands at 3 k-points): 7.6 min on 32 vCPUs (AMD EPYC).", "Together these used 5.7 vCPU-hours."]}}